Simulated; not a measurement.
{"formula": "Ca2NdBiO6", "space_group": "R3", "property": "effective masses", "method": {"name": "r²SCAN without spin–orbit coupling or phonons, as the bare bands' conductivity masses, averaged over each edge's carriers at 300 K", "program": "Our DFT code and BoltzTraP2 26.3.1"}, "notes": ["A carrier's mass is the harmonic mean over directions.", "The distance to the next band is the least at one k-point, among the states within 0.1 eV of the edge.", "Spin–orbit coupling on its heavy atoms can change the masses markedly.", "Real 4f levels, which are left out, can lie within the gap, and then take the place of a band edge.", "Coordinates of k are in the reciprocal axes of the conventional cell.", "The remaining notes are on the crystal's structure and ground state.", "Nd is calculated as trivalent, with its 4f electrons held in the core, so their moment and levels are left out. Its PAW file is pslibrary's, regenerated with an added f projector that was set by agreement with VASP.", "The gap in r²SCAN is usually too narrow, but the 4f levels that are left out, above all Pr's and Tb's, can really lie inside a wide gap, and make the real one narrower still.", "The ground state's values with spin–orbit coupling are our DFT code's without it, plus the changes that VASP finds in r²SCAN, since our DFT code can't add it with our PAW files that hold 4f electrons in the core."], "caution": "Some of these results are doubtful; see the notes after them.", "values": {"electron_mass_mₑ": 0.81, "electron_masses_by_direction_mₑ": {"in the ab plane": 0.79, "along c": 0.87}, "electron_density_of_states_mass_mₑ": 0.77, "effective_density_of_conduction_states_at_300_K_per_cm3": 1.7e+19, "conduction_bottom_at": "Γ", "distance_to_the_next_conduction_band_eV": 3.15, "hole_mass_mₑ": 7.0, "hole_masses_by_direction_mₑ": {"in the ab plane": 7.3, "along c": 6.5}, "hole_density_of_states_mass_mₑ": 18, "effective_density_of_valence_states_at_300_K_per_cm3": 1.9e+21, "valence_top_at": "near k = (0.53, −0.36, 0.14)", "distance_to_the_next_valence_band_eV": 0.01}, "structure": {"cell": {"a": 5.84, "c": 15.187}, "sites": [["Ca", "3a", 0, 0, 0], ["Ca", "3a", 0, 0, 0.4955], ["Nd", "3a", 0, 0, 0.2196], ["Bi", "3a", 0, 0, 0.7093], ["O", "9b", 0.0483, 0.3367, 0.7766], ["O", "9b", 0.0617, 0.6794, 0.2838]], "relaxed_in": "r²SCAN", "starting_structure": "a calculated one from the Alexandria database"}, "ground_state": {"method": "r²SCAN", "program": "our DFT code", "energy_above_hull_meV_per_atom": 25, "magnetic_order_without_4f_moments": "none"}, "notes_on_the_results": {"on_the_method": {"known_error": "We have no test on bands as narrow as its holes', whose masses depend strongly on the functional, and whose real carriers often hop as small polarons."}}, "run_times": {"this_property": ["Our DFT code, r²SCAN single point with band energies, 2 runs (10 atoms, 4×4×4 k-mesh): 7 s (bands at 1 k-point) and 10 s (bands at 60 k-points) on 4 vCPUs.", "Our DFT code, r²SCAN single point with band energies, 4 runs (10 atoms, 4×4×4 k-mesh): from 13 s (bands at 320 k-points) to 36 s (bands at 171 k-points) on 16 vCPUs (Intel Xeon), summing to 83 s.", "BoltzTraP2, band interpolation and Boltzmann transport (10 atoms, 6 bands, 485 irreducible k-points): 9 s on 4 vCPUs (AMD EPYC).", "Together these used 24 vCPU-minutes."]}}